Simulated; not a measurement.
{"formula": "CoRh5Al4", "space_group": "P4/mmm", "property": "magnetic moments under pressure", "method": {"name": "r²SCAN, from cells of slightly less and more volume with the shape and atoms relaxed, at 0 K", "program": "dft", "known_error": "In our tests of r²SCAN on three strongly magnetic metals, the net moment's fall with pressure was within 12% of the measured one in two of them, but three times too small in YFe₂, and in 29 crystals whose d ln m/d ln V was 1 or more, another meta-GGA found no magnetic order in half, and typically differed by a factor of two in the rest."}, "notes": ["The remaining notes are on the crystal's structure and ground state.", "r²SCAN puts the magnetic metals Cr, Fe and Co too low in energy beside many of their compounds, so one that has been made can seem unstable, most of all where that element is among its competing phases.", "r²SCAN can give a metal moments that are too large, or that the real one lacks, and can choose the wrong order."], "caution": "The crystal's structure or ground state is in some doubt; see the notes after the results.", "values": {"log_moment_slope_with_log_volume": 0.13, "hydrostatic_bulk_modulus_GPa": 212}, "structure": {"cell": {"a": 2.958, "c": 15.009}, "sites": [["Co", "1a", 0, 0, 0], ["Rh", "1d", 0.5, 0.5, 0.5], ["Rh", "2h", 0.5, 0.5, 0.1035], ["Rh", "2h", 0.5, 0.5, 0.3015], ["Al", "2g", 0, 0, 0.1984], ["Al", "2g", 0, 0, 0.3996]], "relaxed_in": "r²SCAN", "starting_structure": "a calculated one from the Alexandria database"}, "ground_state": {"method": "r²SCAN", "program": "dft", "energy_above_hull_meV_per_atom": 17, "magnetic_order": "ferromagnetic", "kind_of_order_is_decided_in_this_method": false}, "notes_on_the_results": {"notes": ["With 2% less and more volume (steps of 0.02 in ln V), and the shape and atoms relaxed, in the same magnetic order, the pressure changes by +4.44 and −4.05 GPa, which is a bulk modulus of 212 GPa. Each 1% of volume changes a by 0.33% and c by 0.35%.", "The integral of the spin density's size, which is 0.34 μB per atom, changes by −0.26% when squeezed and by +0.26% when stretched, so d ln m/d ln V is 0.13. The net moment changes by −0.004 and +0.003 μB per formula unit.", "The remaining notes are on the crystal's structure and ground state.", "The magnetic order is undecided, since the lowest states are too close to rank with confidence."]}, "run_times": {"this_property": ["r²SCAN relaxation in a fixed cell, 5 runs (10 atoms, 676 k-points, spin-polarised): from 17 s (1 step) to 26 s (4 steps) on 16 vCPUs (AMD EPYC), summing to 1.9 min."]}}